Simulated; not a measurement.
{"formula": "Lu2Ge2O7", "space_group": "P4_12_12", "property": "vacancy", "of": {"defect": "Lu vacancy", "charge": 0}, "method": {"name": "r²SCAN supercell, relaxed in a fixed cell", "program": "dft", "known_error": "In 25 pure metals the vacancy's energy was 0.3 eV from the measured one on average and up to 1.1 eV off, and five vacancies other than O's in compounds with a gap were 0.2 to 1.1 eV too low; no alloy or metallic compound was checked, and of magnetic compounds only two oxides, whose O vacancies were 0.3 and 0.9 eV too high."}, "notes": ["Those differ slightly, which adds to the error of any difference between the runs, and can by itself fail a check.", "It is in a supercell of 88 atoms that repeats every 9.5 Å.", "In the compound the chemical potential of Lu is at most its element's, and wherever it is lower, the vacancy costs less by as much.", "Only the neutral defect was calculated, though in a crystal with a gap a charged one may cost less.", "The remaining notes are on the crystal's structure and ground state.", "A real form can lie above another if it is made at high pressure or temperature. DFT can also misrank two forms, as r²SCAN puts rutile above anatase, and hcp Co above bcc.", "The gap in r²SCAN is typically 20 to 30% too narrow, by our tests."], "caution": "Some of these results are doubtful; see the notes after them.", "values": {"formation_energy_with_its_atom_put_in_its_element_eV": 14.88, "the_same_with_no_atom_moved_eV": 16.78, "element_as": "hcp Lu (space group P6_3/mmc, ferromagnetic in r²SCAN, unlike the real metal; the moments lower that metal by about 25 meV per Lu atom)", "change_of_net_moment_muB": 1.0}, "structure": {"cell": {"a": 6.726, "c": 12.235}, "sites": [["Lu", "8b", 0.1271, 0.3559, 0.1143], ["Ge", "8b", 0.101, 0.1496, 0.6322], ["O", "4a", 0.8045, 0.8045, 0], ["O", "8b", 0.0362, 0.0783, 0.871], ["O", "8b", 0.0646, 0.6624, 0.1793], ["O", "8b", 0.1429, 0.3216, 0.2938]], "relaxed_in": "r²SCAN", "starting_structure": "a calculated one from the Materials Project"}, "ground_state": {"method": "r²SCAN", "program": "dft", "energy_above_hull_meV_per_atom": 18, "magnetic_order": "none"}, "notes_on_the_results": {"notes": ["Relaxing moves the nearest atoms: 7 O by between 0.24 Å inwards and 0.32 Å outwards. That counts only the distance from the site, and the whole move is up to 1.07 Å. The distances that shorten by 0.4 Å or more, to under 3.6 Å, are 1 O–O from 2.95 to 1.47 Å, 1 Lu–O from 4.23 to 3.49 Å, 1 Ge–O from 3.61 to 2.75 Å, 1 Ge–O from 3.85 to 2.77 Å, 1 Ge–O from 3.76 to 3.26 Å, 1 O–O from 2.95 to 2.48 Å and 3 more, which may include new bonds.", "The crystal's gap in r²SCAN is 4.41 eV, and the vacancy leaves 2.0 electrons in it, about 0.3 eV above the valence band, and 1.0 empty states in it, about 0.8 eV above the valence band, and 2.0 empty states in it, about 4.0 eV above the valence band. Further filled levels lie up to about 0.2 eV above the valence band.", "Many real oxides, nitrides and halides trap a hole on one or two anions beside a cation's vacancy, and a functional without exact exchange tends to spread it. So such a vacancy's empty levels may lie much deeper in the gap, and nothing here shows that it is a shallow acceptor.", "A learned potential (PET-OMat) gave DFT its first guess. It also pushed the atoms around this vacancy to look for other minima, and the lowest that it reached in that way led DFT to the form that counts. Such a search can miss a still lower one. Four further starting structures for DFT had a new bond between two of the vacancy's anions. Those gave no clearly lower form. Also relaxed: the same site from its first guess, 0.63 eV higher (its largest move is O's 0.37 Å); the same site from a starting structure with bonded anions, 0.68 eV higher (its largest move is O's 1.51 Å, its shortest new contact is O–O at 1.33 Å and its highest filled level lies about 0.5 eV above the valence band); the same site from a starting structure with bonded anions, 1.00 eV higher (its largest move is O's 1.32 Å, its shortest new contact is O–O at 1.34 Å and its highest filled level lies about 0.6 eV above the valence band); the same site from a starting structure with bonded anions, 1.51 eV higher; the same site from a starting structure with bonded anions, 2.01 eV higher.", "The remaining notes are on the crystal's structure and ground state.", "The crystal lies 18 meV per atom above another structure of this formula, one built by analogy with a form of Ho₂Ge₂O₇, in space group Fd-3m."]}, "run_times": {"this_property": ["The learned potential PET-OMat, relaxations of a supercell with a vacancy (87 atoms, 1 defect position): 2.7 min on 16 vCPUs (AMD EPYC).", "r²SCAN relaxation in a fixed cell, 15 runs (4 k-points): from 39 s (87 atoms, 6 steps) to 3.6 min (87 atoms, spin-polarised, 15 steps) on 16 vCPUs (AMD EPYC), summing to 25 min.", "r²SCAN single point, 18 runs: from 28 s (44 atoms, 54 k-points) to 4.3 min (87 atoms, 3×3×3 k-mesh, spin-polarised) on 16 vCPUs (AMD EPYC), summing to 20 min.", "r²SCAN single point (44 atoms, 8 k-points): 21 s on 4 vCPUs (AMD EPYC).", "r²SCAN single point, 2 runs (87 atoms, 4 k-points, spin-polarised): 1.9 to 2.4 min each on 16 vCPUs (AMD EPYC).", "Together these used 14 vCPU-hours.", "Its runs, timed or not, include those on the perfect crystal, but not any shared ones behind its element's energy."]}}